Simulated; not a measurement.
{"material": "amorphous Mg₀.₈Y₀.₂O₁.₁ on 4H-SiC", "family": "amorphous insulators on GaN and silicon carbide", "design": {"channel": "4H-SiC", "host": "Mg", "guest": "Y", "share": 0.2, "nitrogen": 0}, "what": "one cell of amorphous Mg₀.₈Y₀.₂O₁.₁", "formula": "Mg48Y12O66", "method": "Quenched from the melt with the learned potential PET-MAD, which also gave the vibrations, and relaxed with its cell in r²SCAN (our DFT code). The gap with vibrations is from one snapshot, so its difference from the gap at rest is noisy. A gap is at Γ. It passes over one filled level for every 20 anions, and up to as many empty ones that are spread over fewer than ten atoms. The optical permittivity is from r²SCAN in VASP.", "check_against_measurements": {"summary": "Barriers for holes were compared with 18 photoemission values from three groups, mostly of simple oxides on GaN. A change of insulator within one group's values was 0.63 eV off, against 1.03 eV for predicting no change, but among the metal oxides alone it was hardly better than predicting no change. Barriers for electrons failed the same check (1.6 eV off, no better than no change), and oxynitrides, the interface's own dipole and the other properties are unchecked.", "properties": {"barrier for holes": {"bar": "missed, with an error in a change of 0.63 eV, where 0.5 was allowed and predicting no change gives 1.03", "least_change_taken_as_resolved": "0.65 eV"}}, "failed": {"barrier for electrons": "an error in a change of 1.63 eV, against a bar of 0.50 and 1.60 for predicting no change"}}, "known_limit": "Against 12 measured cases on GaN and SiC, ten of this method's conduction edges were within about 0.8 eV, as often high as low. MgO's was about 3 eV too low, and that of an oxide of Al and Ti 1.5 eV too high. So a change in the barrier for electrons between insulators was no better than predicting none.", "caveats": ["By our own rule, a cell is partly crystallised if its cations' strongest Bragg peak is over half a perfect crystal's. Glassy ones have 0.15 to 0.4 of it, and some lie between.", "The hybrid's gaps of these glasses can miss those of real films by about 2 eV either way. Silica's is 9.9 eV against a measured 8.9 (Afanas'ev and Stesmans, 2000), and MgO's barriers on GaN are 2.3 eV for holes and 0.1 for electrons, against a measured 1.2 and 2.8 (Supardan and colleagues, 2019)."], "quench_ps": 13.8, "partly_crystallised": false, "density_g_cm3": 3.529, "optical_permittivity_zz": 3.162, "gap_ev": {"r2scan": 3.687, "hse06": 4.617, "dielectric_dependent_pbe0": 5.954, "dielectric_dependent_pbe0_with_vibrations": 5.53}, "cations": {"Mg": {"anions_around": 4.542, "median_bond_angstrom": 2.008}, "Y": {"anions_around": 6.167, "median_bond_angstrom": 2.292}}, "largest_force_left_ev_angstrom": 0.043, "structure_from_learned_potential": {"lattice_angstrom": [[11.6, 0.0, 0.0], [0.0, 11.6, 0.0], [0.0, 0.0, 11.6]], "sites_fractional": [["Mg", 0.2162, 0.5036, 0.0009], ["Mg", 0.3583, 0.3869, 0.8253], ["O", 0.9767, 0.713, 0.5655], ["O", 0.8006, 0.6618, 0.0159], ["Mg", 0.1092, 0.9569, 0.9493], ["Mg", 0.7466, 0.3969, 0.4885], ["O", 0.1268, 0.4729, 0.6634], ["Mg", 0.8443, 0.2302, 0.8988], ["Mg", 0.8315, 0.301, 0.1714], ["O", 0.9114, 0.4335, 0.5182], ["O", 0.5673, 0.7096, 0.6505], ["O", 0.4072, 0.9624, 0.1863], ["Mg", 0.8392, 0.7995, 0.6211], ["O", 0.4808, 0.008, 0.8202], ["Mg", 0.2041, 0.2999, 0.6592], ["O", 0.7875, 0.7155, 0.2538], ["Mg", 0.3337, 0.4173, 0.4741], ["O", 0.2726, 0.7764, 0.3566], ["Mg", 0.92, 0.723, 0.4012], ["Y", 0.7488, 0.4498, 0.7721], ["O", 0.2092, 0.2948, 0.8395], ["O", 0.1675, 0.1216, 0.0006], ["Mg", 0.5069, 0.6327, 0.7887], ["O", 0.2839, 0.9272, 0.9438], ["O", 0.0776, 0.817, 0.8337], ["O", 0.977, 0.2909, 0.2587], ["O", 0.2488, 0.7281, 0.6727], ["Mg", 0.271, 0.2559, 0.0364], ["Mg", 0.0226, 0.9517, 0.4562], ["Y", 0.4485, 0.5832, 0.0715], ["Y", 0.309, 0.0958, 0.8416], ["Mg", 0.7242, 0.9452, 0.8184], ["O", 0.4688, 0.7786, 0.8646], ["O", 0.633, 0.4299, 0.6246], ["O", 0.0612, 0.5162, 0.9443], ["Mg", 0.5518, 0.5698, 0.5508], ["Mg", 0.1371, 0.0649, 0.6362], ["Y", 0.5055, 0.9342, 0.9975], ["O", 0.8292, 0.0669, 0.8577], ["Mg", 0.2715, 0.3939, 0.2484], ["Y", 0.8732, 0.1653, 0.3714], ["O", 0.5841, 0.4392, 0.104], ["Mg", 0.7258, 0.4987, 0.026], ["Mg", 0.8011, 0.0208, 0.0289], ["Mg", 0.3946, 0.6592, 0.3684], ["O", 0.3845, 0.5733, 0.5113], ["O", 0.3971, 0.1446, 0.0105], ["Mg", 0.8992, 0.6271, 0.169], ["O", 0.8248, 0.1282, 0.1819], ["Mg", 0.2724, 0.9407, 0.3045], ["O", 0.6682, 0.9186, 0.2054], ["Mg", 0.4979, 0.8684, 0.7205], ["O", 0.3507, 0.3842, 0.6405], ["Y", 0.9653, 0.6846, 0.9144], ["O", 0.1444, 0.4715, 0.1617], ["O", 0.3547, 0.4015, 0.006], ["Y", 0.1787, 0.6637, 0.2068], ["O", 0.6382, 0.5174, 0.4106], ["Mg", 0.1667, 0.1954, 0.4063], ["O", 0.088, 0.2117, 0.5656], ["Mg", 0.7114, 0.7243, 0.8847], ["O", 0.042, 0.0902, 0.3577], ["O", 0.6403, 0.5695, 0.8709], ["O", 0.0136, 0.6165, 0.3107], ["Mg", 0.7745, 0.8908, 0.3348], ["Mg", 0.9479, 0.9627, 0.7814], ["O", 0.737, 0.3062, 0.3411], ["Mg", 0.285, 0.026, 0.0897], ["Mg", 0.0074, 0.4145, 0.0738], ["O", 0.9442, 0.8739, 0.3325], ["O", 0.4072, 0.3413, 0.3458], ["Y", 0.5727, 0.3882, 0.2837], ["O", 0.5362, 0.7421, 0.111], ["O", 0.9646, 0.9737, 0.0468], ["O", 0.7526, 0.7818, 0.4758], ["O", 0.8018, 0.2149, 0.5516], ["O", 0.9693, 0.2576, 0.0163], ["O", 0.5287, 0.1723, 0.5625], ["O", 0.2909, 0.1323, 0.6605], ["O", 0.3599, 0.5582, 0.237], ["O", 0.1584, 0.9553, 0.1799], ["O", 0.2724, 0.6581, 0.0333], ["Mg", 0.6266, 0.1693, 0.4274], ["Mg", 0.7054, 0.7779, 0.1138], ["O", 0.0275, 0.7229, 0.0988], ["Mg", 0.0696, 0.2026, 0.8815], ["Mg", 0.5873, 0.8307, 0.5234], ["Mg", 0.2929, 0.8193, 0.5317], ["O", 0.6383, 0.1027, 0.0272], ["O", 0.8305, 0.8094, 0.7912], ["O", 0.7335, 0.0382, 0.4138], ["Mg", 0.5042, 0.319, 0.6416], ["Mg", 0.985, 0.5547, 0.6142], ["O", 0.498, 0.2642, 0.8033], ["O", 0.687, 0.8756, 0.9654], ["O", 0.1874, 0.3744, 0.4033], ["O", 0.9206, 0.959, 0.6088], ["O", 0.3578, 0.5591, 0.816], ["Y", 0.5495, 0.2623, 0.9867], ["O", 0.2406, 0.2256, 0.2005], ["Y", 0.0483, 0.1302, 0.1559], ["Y", 0.2787, 0.7514, 0.8657], ["Mg", 0.0092, 0.8744, 0.1756], ["Mg", 0.0959, 0.7971, 0.657], ["O", 0.9408, 0.3027, 0.779], ["O", 0.4348, 0.9078, 0.5667], ["Mg", 0.6769, 0.6701, 0.3636], ["O", 0.9047, 0.554, 0.767], ["Mg", 0.7774, 0.0462, 0.5813], ["O", 0.7279, 0.3465, 0.9289], ["Mg", 0.3878, 0.1758, 0.2823], ["Mg", 0.9446, 0.2825, 0.6122], ["Mg", 0.5159, 0.8497, 0.2428], ["Mg", 0.2807, 0.5597, 0.6571], ["O", 0.5332, 0.754, 0.3788], ["O", 0.0917, 0.0532, 0.7988], ["O", 0.5545, 0.1862, 0.2731], ["O", 0.1551, 0.9195, 0.5528], ["O", 0.857, 0.4638, 0.1345], ["Mg", 0.6576, 0.0838, 0.1963], ["O", 0.3032, 0.0851, 0.3959], ["Mg", 0.039, 0.4385, 0.8026], ["O", 0.6547, 0.9669, 0.6686], ["Mg", 0.5581, 0.109, 0.7167], ["Mg", 0.3873, 0.0692, 0.5388], ["Y", 0.0231, 0.4382, 0.3572]]}, "structure_after_r2scan": {"lattice_angstrom": [[11.55, -0.017, -0.07], [-0.017, 11.398, -0.217], [-0.07, -0.217, 11.763]], "sites_fractional": [["Mg", 0.2319, 0.4947, 0.9679], ["Mg", 0.361, 0.3811, 0.813], ["O", 0.9884, 0.7182, 0.5683], ["O", 0.7994, 0.6674, 0.0156], ["Mg", 0.1133, 0.9622, 0.9581], ["Mg", 0.7392, 0.4013, 0.4905], ["O", 0.1224, 0.4821, 0.6579], ["Mg", 0.8413, 0.2317, 0.8974], ["Mg", 0.8446, 0.3116, 0.1706], ["O", 0.8982, 0.442, 0.5368], ["O", 0.5555, 0.7094, 0.6609], ["O", 0.4135, 0.9776, 0.1934], ["Mg", 0.8488, 0.806, 0.6215], ["O", 0.4726, 0.9954, 0.8106], ["Mg", 0.1976, 0.3062, 0.6516], ["O", 0.7816, 0.7074, 0.2563], ["Mg", 0.336, 0.4223, 0.4719], ["O", 0.2702, 0.7736, 0.345], ["Mg", 0.9287, 0.7134, 0.4046], ["Y", 0.7474, 0.4479, 0.7674], ["O", 0.1944, 0.321, 0.8357], ["O", 0.1678, 0.1359, 0.0], ["Mg", 0.4997, 0.6269, 0.7982], ["O", 0.2855, 0.9319, 0.9508], ["O", 0.0789, 0.8167, 0.8391], ["O", 0.9911, 0.294, 0.2603], ["O", 0.2668, 0.7478, 0.6832], ["Mg", 0.2736, 0.2735, 0.0451], ["Mg", 0.0287, 0.9502, 0.4502], ["Y", 0.4525, 0.5748, 0.081], ["Y", 0.3054, 0.0952, 0.8419], ["Mg", 0.7119, 0.944, 0.8119], ["O", 0.4563, 0.7727, 0.8743], ["O", 0.6237, 0.4299, 0.6244], ["O", 0.0689, 0.5273, 0.9379], ["Mg", 0.5428, 0.5712, 0.5563], ["Mg", 0.1148, 0.0693, 0.6395], ["Y", 0.499, 0.937, 0.9926], ["O", 0.8219, 0.0663, 0.8586], ["Mg", 0.2766, 0.3808, 0.2536], ["Y", 0.8678, 0.1679, 0.3625], ["O", 0.5939, 0.4341, 0.1095], ["Mg", 0.7283, 0.498, 0.021], ["Mg", 0.7959, 0.0194, 0.024], ["Mg", 0.4005, 0.6618, 0.3656], ["O", 0.3743, 0.5867, 0.5103], ["O", 0.3972, 0.1501, 0.0021], ["Mg", 0.8991, 0.6255, 0.1713], ["O", 0.8261, 0.134, 0.1792], ["Mg", 0.2722, 0.9396, 0.2938], ["O", 0.6764, 0.9204, 0.2072], ["Mg", 0.446, 0.8424, 0.7186], ["O", 0.3492, 0.3884, 0.6346], ["Y", 0.9648, 0.6877, 0.9212], ["O", 0.1782, 0.4333, 0.1223], ["O", 0.381, 0.3979, 0.9861], ["Y", 0.1835, 0.6434, 0.2021], ["O", 0.626, 0.5189, 0.4169], ["Mg", 0.1633, 0.1911, 0.4018], ["O", 0.0727, 0.2183, 0.5573], ["Mg", 0.7134, 0.7238, 0.8815], ["O", 0.0358, 0.0862, 0.3502], ["O", 0.6379, 0.5675, 0.8708], ["O", 0.0173, 0.5966, 0.3093], ["Mg", 0.7805, 0.88, 0.335], ["Mg", 0.9445, 0.9599, 0.7957], ["O", 0.767, 0.336, 0.3309], ["Mg", 0.2902, 0.051, 0.0979], ["Mg", 0.0197, 0.4184, 0.0606], ["O", 0.9527, 0.8596, 0.331], ["O", 0.4156, 0.3387, 0.3518], ["Y", 0.5828, 0.3812, 0.286], ["O", 0.534, 0.7413, 0.1169], ["O", 0.9614, 0.9677, 0.0438], ["O", 0.7599, 0.7746, 0.4821], ["O", 0.7841, 0.2219, 0.546], ["O", 0.9645, 0.2578, 0.0145], ["O", 0.5113, 0.1603, 0.56], ["O", 0.2723, 0.14, 0.6644], ["O", 0.3628, 0.5491, 0.2414], ["O", 0.1601, 0.9633, 0.1692], ["O", 0.2785, 0.6491, 0.0395], ["Mg", 0.6277, 0.1425, 0.4494], ["Mg", 0.7022, 0.7762, 0.1135], ["O", 0.0321, 0.7156, 0.1063], ["Mg", 0.0688, 0.2093, 0.8828], ["Mg", 0.591, 0.8389, 0.5397], ["Mg", 0.2913, 0.8146, 0.5217], ["O", 0.6325, 0.1053, 0.0297], ["O", 0.8291, 0.8131, 0.7883], ["O", 0.7514, 0.0279, 0.4208], ["Mg", 0.4995, 0.3118, 0.6362], ["Mg", 0.9781, 0.5653, 0.6276], ["O", 0.491, 0.255, 0.7925], ["O", 0.6805, 0.8764, 0.9607], ["O", 0.19, 0.3726, 0.4012], ["O", 0.937, 0.9671, 0.6175], ["O", 0.3422, 0.5564, 0.8176], ["Y", 0.5473, 0.2685, 0.9753], ["O", 0.2634, 0.2105, 0.2005], ["Y", 0.0458, 0.1337, 0.1511], ["Y", 0.2705, 0.748, 0.8832], ["Mg", 0.0148, 0.8737, 0.1754], ["Mg", 0.1061, 0.8098, 0.6642], ["O", 0.935, 0.3044, 0.7777], ["O", 0.4296, 0.9078, 0.5674], ["Mg", 0.6748, 0.6696, 0.3705], ["O", 0.9006, 0.5599, 0.7746], ["Mg", 0.7936, 0.0505, 0.5851], ["O", 0.722, 0.3467, 0.917], ["Mg", 0.4014, 0.1646, 0.2967], ["Mg", 0.9308, 0.2873, 0.6134], ["Mg", 0.5215, 0.8572, 0.2455], ["Mg", 0.2773, 0.5672, 0.6574], ["O", 0.5361, 0.7655, 0.383], ["O", 0.0907, 0.0536, 0.8043], ["O", 0.5735, 0.181, 0.2988], ["O", 0.1603, 0.9233, 0.5512], ["O", 0.8678, 0.4663, 0.1151], ["Mg", 0.6583, 0.0865, 0.1923], ["O", 0.2971, 0.0811, 0.397], ["Mg", 0.0447, 0.4389, 0.7995], ["O", 0.6656, 0.9725, 0.6561], ["Mg", 0.5469, 0.092, 0.7047], ["Mg", 0.3642, 0.0642, 0.5442], ["Y", 0.0161, 0.4305, 0.3845]]}, "run_times": ["r²SCAN and HSE06 on the channel's crystal in our DFT code (8 atoms): 8 s on 16 vCPUs (Intel Xeon).", "melt, quench and vibrations of the glass with PET-MAD, 6 runs (126 atoms): 1,035 to 3,420 s each on 4 vCPUs (AMD EPYC, Intel Xeon).", "r²SCAN relaxation of the glass in our DFT code, 6 runs (126 atoms): 81 to 481 s each on 16 vCPUs (AMD EPYC, Intel Xeon).", "levels of the glass in our DFT code, once with HSE06 and twice with dielectric-dependent PBE0, 6 runs (126 atoms): 301 to 694 s each on 16 vCPUs (AMD EPYC, Intel Xeon).", "melt and quench of the insulator on the channel with PET-MAD, 10 runs (285 atoms): 640 to 1,549 s each on 16 vCPUs (AMD EPYC, Intel Xeon).", "r²SCAN relaxation of the stack in our DFT code, 10 runs (381 atoms): 188 to 906 s each on 16 vCPUs (Intel Xeon)."]}